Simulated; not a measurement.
{"formula": "Ag3PtF7", "space_group": "Cm", "property": "second-order optical susceptibility", "method": {"name": "r²SCAN perturbation theory to third order, for the electrons at low frequency with the ions held", "program": "The DFT code, with our own scripts for the figures over directions", "known_error": "In our tests on CdTe, ZnGeP₂, GaAs and ZnO, whose gaps in r²SCAN are under 1.5 eV, the largest entries were 1.2, 1.2, 1.35 and 3.2 times those measured with infrared light (ZnO's by Zu et al., arXiv:2304.14532), and a smaller entry was far rougher."}, "notes": ["The response has local fields but no excitons, and keeps r²SCAN's own gap, which is about 1.5 eV on its k-mesh, though a mesh can miss the band edges.", "d is half of χ⁽²⁾, in Voigt's notation with x along a, y along b and z normal to both. Symmetry, and Kleinman's at low frequency, gives the entries that aren't listed, and all change sign in the inverted crystal.", "A powder's d is Kurtz and Perry's root mean square over orientations, which ignores phase matching. The largest d is a size, without its sign.", "Miller's ratio is the powder's d over the cube of the mean linear susceptibility.", "The values leave out spin–orbit coupling.", "The remaining notes are on the crystal's structure and ground state.", "r²SCAN puts Cu's and Ag's filled d levels too high, so such a compound's gap is typically 1 to 2 eV too narrow, and can close."], "caution": "The crystal's structure or ground state is in some doubt; see the notes after the results.", "structure": {"cell": {"a": 8.013, "b": 7.73, "c": 5.826, "beta": 118.15}, "sites": [["Ag", "2a", 0, 0, 0], ["Ag", "4b", 0.0078, 0.2309, 0.4014], ["Pt", "2a", 0.5022, 0, 0.9139], ["F", "2a", -0.0004, 0, 0.6179], ["F", "2a", 0.3703, 0, 0.1242], ["F", "2a", 0.6438, 0, 0.7187], ["F", "4b", 0.1605, 0.3144, 0.1427], ["F", "4b", 0.347, 0.1829, 0.6854]], "relaxed_in": "r²SCAN", "starting_structure": "a calculated one from the Alexandria database"}, "values": {"powder_d_pm_per_V": 8.85, "largest_d_with_pump_and_harmonic_polarised_alike_pm_per_V": 20.2, "light_polarised_for_that_d": "at θ = 41° from z and φ = 180° from x", "d_pm_per_V": {"d13": -10.6, "d11": -6.55, "d33": 4.82, "d31": 4.49, "d32": -0.94, "d12": -0.13}, "refractive_indices_for_light_polarised": {"along b": 1.878, "at θ = 69° from z and φ = 180° from x": 1.887, "at θ = 21° from z and φ = 0° from x": 1.973}, "miller_ratio_pm_per_V": 0.471}, "ground_state": {"method": "r²SCAN", "program": "dft", "energy_above_hull_meV_per_atom": 22, "magnetic_order": "none"}, "notes_on_the_results": {"notes": ["The remaining notes are on the crystal's structure and ground state.", "The crystal's relaxation moved far from the starting structure."]}, "run_times": {"this_property": ["r²SCAN DFPT Raman tensors and χ⁽²⁾ with their ground state (11 atoms, 4×4×4 k-mesh, further k-points of its own for the field's response): 3.5 min on 16 vCPUs (Intel Xeon)."]}}